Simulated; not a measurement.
{"formula": "BaLa2FeN4", "space_group": "Cmcm", "property": "orbital make-up of the electronic states", "method": {"name": "r²SCAN, with Löwdin's projections of the states", "program": "our DFT code", "known_error": "In our tests on 61 crystals, our DFT code and VASP agreed within 0.05 eV on a centre and 1 point on a share nine times in ten, but another choice of orbitals often changes a share by 10 to 60% of itself, and typically moves a centre by 0.1 eV, or by 0.3 for an early metal's d and 0.7 for a metal's p."}, "notes": ["Our DFT code projects the states on free atoms' orbitals, made orthogonal by Löwdin's method, and our own script averages over energy, so counts and shares are approximate.", "A shell's centre is the mean energy of the middle 80% of its filled states, over all its element's atoms, and its marks are the means around their 10% and 90% points. Its count includes its share of the bonds, so a formally empty shell has one too.", "What a shell has below the lowest energy that is counted, as in the 2s bands of N, O and F, is left out, so its count can be short.", "Energies are from the Fermi level, and states are counted down to −12 eV, or −17 for Ba 5p. A shell may have gaps between its marks, so its centre is a mean and needn't be a level. Weight in a distant band can pull a mark far out, and the centre too.", "Densities of states are of both spins, and are converged to about 5%, except beside narrow peaks and in dips. Those at the Fermi level are averaged over about 0.1 eV, so beside a steep edge they take in its tail.", "The rest of the states lies in shells that aren't named, such as most elements' outer s, or in no orbital, as between the atoms. Most metals' empty p shells aren't projected on, so their neighbours' counts and shares take in part of that weight.", "The empty d shell of Ba is projected on for the shares, and not for the counts.", "The d shells of Ba and La are wide enough to take in part of the neighbours' states, so their weight in the filled states and at the Fermi level can be too high.", "The f shell of La is empty in the free atom, so its count is mixed in from other states, and its weight in the filled states and at the Fermi level depends much on the projection.", "These states are calculated without spin–orbit coupling, which would split Ba 5p.", "The remaining notes are on the crystal's structure and ground state.", "r²SCAN can give a metal moments that are too large, or that the real one lacks, and can choose the wrong order."], "caution": "The crystal's structure or ground state is in some doubt; see the notes after the results.", "values": {"filled_shells": {"Ba 5p": {"electrons_per_atom": 5.9, "centre_eV": -13.34, "lower_mark_eV": -14.3, "upper_mark_eV": -12.6}, "La 5d": {"electrons_per_atom": 1.5, "centre_eV": -2.41, "lower_mark_eV": -5.8, "upper_mark_eV": -0.9}, "La 4f": {"electrons_per_atom": 0.2, "centre_eV": -1.64, "lower_mark_eV": -4.6, "upper_mark_eV": -0.5}, "Fe 3d": {"electrons_per_atom": 6.1, "centre_eV": -3.87, "lower_mark_eV": -5.2, "upper_mark_eV": -1.1}, "N 2p": {"electrons_per_atom": 4.1, "centre_eV": -2.41, "lower_mark_eV": -4.6, "upper_mark_eV": -0.8}}, "states_at_the_fermi_level_per_eV_per_atom": 0.082, "mean_states_per_eV_per_atom_in_ranges_from_the_fermi_level": {"−1.5 to 0 eV": 0.61, "−0.3 to 0 eV": 0.21, "0 to 0.3 eV": 0.2, "0 to 1.5 eV": 0.36}, "shares_at_the_fermi_level_percent": {"N 2p": 43, "Fe 3d": 34, "La 5d": 7, "Ba 5d": 5, "La 4f": 4, "the rest": 7}, "states_at_the_fermi_level_per_eV_per_atom_of_its_element": {"Ba 5d": 0.035, "La 5d": 0.023, "La 4f": 0.014, "Fe 3d": 0.22, "N 2p": 0.071}}, "structure": {"cell": {"a": 3.634, "b": 12.585, "c": 12.406}, "sites": [["Ba", "4c", 0, 0.102, 0.25], ["La", "8f", 0, 0.369, 0.045], ["Fe", "4c", 0, 0.8168, 0.25], ["N", "4a", 0, 0, 0], ["N", "4c", 0, 0.3781, 0.25], ["N", "8f", 0, 0.2594, 0.6258]], "relaxed_in": "r²SCAN", "starting_structure": "a calculated one from the Alexandria database"}, "ground_state": {"method": "r²SCAN", "program": "our DFT code", "energy_above_hull_meV_per_atom": 86, "magnetic_order": "antiferromagnetic"}, "notes_on_the_results": {"notes": ["Within 1.5 eV of the Fermi level the density of states, per eV and atom and averaged over about 0.1 eV, is highest (1.00) at +1.35 eV. Within 1.5 eV of the Fermi level it is lowest (0.006) at +0.75 eV.", "The remaining notes are on the crystal's structure and ground state.", "The ground state's bands, in r²SCAN, touch or overlap only slightly, and that functional can close a real gap."]}, "run_times": {"this_property": ["Our DFT code, r²SCAN single point with density of states, 2 runs (32 atoms, 90 k-points, 660-point k-mesh for the density of states, spin-polarised): 4.2 to 4.4 min each on 16 vCPUs (AMD EPYC).", "Of these, the runs added for the analysis of the shells (methods run: r²SCAN) used 71 vCPU-minutes.", "Of these, the runs added for the analysis of the Fermi level (methods run: r²SCAN) used 67 vCPU-minutes.", "A calculation may also rest on runs that weren't added for it."]}}